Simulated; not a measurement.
{"material": "amorphous Ta₈₄Hf₁₆ oxide", "nominal_atomic_percent": {"Hf": 4.68, "O": 70.76, "Ta": 24.56}, "how_its_cells_were_made": "The learned potential PET-MAD-S 1.6 cooled 6 melts of about 98 atoms (starting temperature 4300 to 4500 K) at 95 to 99 K/ps, with its pressure corrected to DFT's, to 45% of their starting temperature, and then to 300 K in a few ps. VASP, in r²SCAN+rVV10 without spin, then relaxed each glass's atoms and volume at 0 K. Springs kept the hot anions from pairing. So fast a quench leaves more disorder than a real glass has, and the composition may really crystallise or unmix.", "cells": 6, "density": {"method": "The volume that VASP's r²SCAN+rVV10 gave after the learned potential's quench.", "known_error": "It was 4% from the measured density (root mean square) in 45 oxide glasses and dense films.", "g_per_cm3": 7.83}, "thermal_conductivity": {"method": "Calculated by the harmonic theory of Allen and Feldman, in r²SCAN+rVV10 without spin, by our plane-wave PAW DFT code. That relaxed each cell's atoms again at its volume, to 0.003 eV/Å, and found its force constants by perturbation theory, at 500 eV and Γ. They were interpolated to 4×4×4 wavevectors, with the long-ranged forces of the Born charges. A mode's diffusivity sums its couplings to the others by the heat flux, and we gave that sum's delta function a Gaussian's standard deviation of 1.1 to 1.2 meV, which is four spacings of the lower half of the modes. The modes have Bose–Einstein statistics, and the structure is frozen at every temperature. Anharmonicity, the long free paths of sound waves, any electrons' heat and a film's interfaces are left out.", "known_error": "It usually reads low, and it failed its check on films. For about 55 bulk oxide glasses at room temperature, it gave a median 0.8 of the measured value, and 0.65 to 1.1 for eight in ten. About a quarter of those were measured as diffusivities, which we multiplied by our own heat capacities. For 19 oxide and nitride films the median was 0.8 too, but that range was 0.5 to 1.6, and it predicted the changes between one laboratory's films no better than assuming none. In–Zn and In–Ga–Zn oxides read 0.45 to 0.75, and no oxide of Hf or Zr could be checked. Other temperatures are nearly unchecked, and the cold values can be much lower still, as Si₃N₄'s was at 100 K.", "numerical_tests": "In tests on three to fourteen oxide cells each, other k-points, a higher cutoff or HSE06 moved the value at 300 K by under 2%. Twice the atoms moved Al₂O₃'s by 2%, and SiO₂'s by −1 ± 8%. VASP's force constants, with our own sum, agreed within 3% in two cells.", "cautions": ["Some of these results are doubtful; see the notes after them."], "at_300_k_w_per_m_k": 0.701, "its_standard_error_over_the_cells": 0.02, "by_cell_at_300_k_w_per_m_k": {"1": 0.76, "2": 0.721, "3": 0.737, "4": 0.597, "5": 0.721, "6": 0.67}, "thermal_diffusivity_at_300_k_mm2_per_s": 0.311, "by_temperature_w_per_m_k": {"100 K": 0.368, "150 K": 0.493, "200 K": 0.584, "250 K": 0.651, "300 K": 0.701, "400 K": 0.767, "500 K": 0.805, "600 K": 0.83}, "notes_on_the_results": {"cautions": ["In cells 3 and 6, some interpolated modes away from Γ are imaginary, and are left out."]}}, "minimum_thermal_conductivity": {"method": "Cahill and Pohl's formula, for comparison, with the speeds of sound from Voigt's averages of VASP's r²SCAN+rVV10 elastic constants. For those a learned potential proposed how the ions follow a strain.", "known_error": "For about 75 oxides and nitrides, the value at 300 K was a median 1.0 times the measured one, and 0.7 to 1.6 for eight in ten. Such cells' Young's moduli average about a fifth under the measured ones, so the speeds are probably a tenth low.", "longitudinal_and_transverse_speeds_km_per_s": [4.26, 2.29], "at_300_k_w_per_m_k": 0.8, "at_high_temperature_w_per_m_k": 0.86}, "thermodynamics": {"method": "Our harmonic sums over the same r²SCAN+rVV10 modes of our DFT code, at constant volume.", "known_error": "They weren't checked against measurements. They leave out anharmonicity, expansion, the glass transition and the configurational entropy.", "heat_capacity_j_per_g_k": {"100 K": 0.125, "150 K": 0.183, "200 K": 0.228, "250 K": 0.262, "300 K": 0.288, "400 K": 0.322, "500 K": 0.342, "600 K": 0.355}, "vibrational_entropy_at_300_k_j_per_k_and_mole_of_atoms": 20.4, "zero_point_energy_mev_per_atom": 71.3}, "vibrations": {"method": "Our sums over the same harmonic r²SCAN+rVV10 modes and Allen–Feldman diffusivities of our DFT code, with the cells pooled. A participation ratio is 1 where all atoms share a mode's energy equally.", "known_error": "They weren't checked against measurements. In four cells of various glasses, VASP's wavenumbers agreed within about 5 cm⁻¹ (root mean square). So small a cell describes the lowest band poorly, and overstates a localised mode's participation ratio.", "columns": ["per cent of the modes", "their mean diffusivity in mm²/s", "per cent of the conductivity at 300 K", "their mean participation ratio at Γ", "per cent of the infrared intensity at Γ, by the Born charges of every cell"], "by_wavenumber_per_cm": {"0 to 100": [11.0, 0.509, 24.2, 0.25, 0.8], "100 to 200": [18.1, 0.342, 25.9, 0.34, 4.4], "200 to 300": [15.6, 0.275, 16.6, 0.37, 13.6], "300 to 400": [14.0, 0.271, 13.2, 0.35, 14.1], "400 to 500": [12.3, 0.218, 8.1, 0.27, 12.0], "500 to 600": [7.6, 0.193, 3.7, 0.18, 14.8], "600 to 700": [8.5, 0.234, 4.0, 0.2, 23.0], "700 to 800": [4.4, 0.234, 1.7, 0.2, 10.9], "800 to 900": [3.8, 0.372, 1.8, 0.21, 3.6], "900 to 1000": [4.0, 0.208, 0.8, 0.15, 2.6], "1000 to 1100": [0.6, 0.057, 0.0, 0.08, 0.2]}}, "dielectric_response": {"method": "Perturbation theory in r²SCAN+rVV10 by our DFT code, on a shifted 2×2×2 mesh, with the ions' part from the harmonic modes at Γ. One soft mode can dominate that part in a cell, so these are medians over every cell.", "known_error": "These weren't themselves checked against measurements. In 356 oxide cells both constants were a median 2% above those of a method in VASP, whose static constant erred by about 25% against measured oxides. That one was 1.6 to 1.8 times too high for five of nine films with much La or Zr, and only 0.4 to 0.6 of the four highest measured constants, those of Nb₂O₅, SrTa₂O₆, LaLuO₃ and a bismuth borate.", "electronic_dielectric_constant": 4.41, "static_dielectric_constant": 20.6, "mean_born_charges_e": {"Hf": 5.3, "O": -2.52, "Ta": 6.23}}, "run_times": ["r²SCAN+rVV10 relaxation, perturbation theory with a field and Allen–Feldman sums in our DFT code, 6 runs (96 to 99 atoms): 504 to 729 s each on 16 vCPUs (AMD EPYC)."]}